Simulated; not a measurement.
{"formula": "Li2GeO3", "space_group": "Cmc2_1", "property": "relaxed structure and ground state", "method": {"name": "vdW-DF-cx", "program": "VASP 6.6.1", "in_general": "The crystal is relaxed with density functional theory in VASP, a plane-wave PAW code, using vdW-DF-cx, a nonlocal van der Waals functional, with spin. DFT starts from a learned potential's guess (PET-MAD or PET-OMat) where that lies near the starting structure, and from the starting structure too where the guess goes far. A few collinear magnetic orders are tried wherever a moment survives, and the relaxation keeps the starting symmetry unless such an order lowers it. All this is at 0 K, for perfectly ordered crystals, without zero-point energy, spin–orbit coupling or a Hubbard U. VASP gives the energies, forces and stresses, and our own optimiser moves the atoms and the cell, with the stress corrected for the finite cutoff."}, "structure": {"cell": {"a": 9.667, "b": 5.494, "c": 4.874}, "sites": [["Li", "8b", 0.1744, 0.1586, 0], ["Ge", "4a", 0, 0.3216, 0.4928], ["O", "4a", 0, 0.3639, 0.866], ["O", "8b", 0.1531, 0.1825, 0.4002]], "relaxed_in": "vdW-DF-cx", "starting_structure": "a measured one from the Crystallography Open Database", "before_relaxation": {"space_group": "Cmc2_1", "cell": {"a": 9.634, "b": 5.481, "c": 4.843}, "sites": [["Li", "8b", 0.1758, 0.156, 0], ["Ge", "4a", 0, 0.3218, 0.4847], ["O", "4a", 0, 0.3685, 0.855], ["O", "8b", 0.1522, 0.1827, 0.3933]]}}, "values": {"volume_Å3_per_atom": 10.79, "density_g_per_cm3": 3.45, "formation_energy_eV_per_atom": -2.045, "band_gap_eV": 3.71, "least_direct_gap_eV": 3.82, "magnetic_order": "none"}, "measured": ["Measured at an unlisted temperature: a = 9.634 Å, b = 5.481 Å and c = 4.843 Å (Zeitschrift für Kristallographie 154, 77, 1981; COD 8103600). The relaxed volume is 1.2% larger. In the measured cell, the relaxed fractional coordinates put every atom within 0.04 Å of its measured place."], "notes_on_the_results": {"notes": ["Relaxed Li₂GeO₃: space group Cmc2_1, 12 atoms in the primitive cell, 10.79 Å³ per atom, 3.45 g/cm³", "Neighbours: Li has 4 O at 1.94 to 2.13 Å [LiO₄ tetrahedron, angles 101 to 117°]. Ge has 4 O (2 at 1.73 and 2 at 1.83 Å) [GeO₄ tetrahedron, angles 102 to 118°]. O1 has 2 Ge at 1.83 Å (117° apart) and 2 Li at 2.13 Å. O2 has 1 Ge at 1.73 Å and 3 Li (1 at 1.94, 1 at 1.95 and 1 at 1.97 Å). The shortest Li–Li distance is 3.00 Å, Li–Ge 3.07 Å and Ge–Ge 3.13 Å.", "Formation energy: −2.045 eV per atom, from bcc Li (space group Im-3m), Ge (space group Fd-3m) and O₂ molecules.", "Magnetism: no moments survive from a start with parallel spins.", "Band gap (vdW-DF-cx): 3.71 eV, indirect, from the zone-boundary point k = (0, 0, 0.5) to Γ. The least direct gap is 3.82 eV, at Γ. Here k is in the reciprocal axes of the conventional cell."]}, "run_times": {"this_calculation": ["VASP, vdW-DF-cx single point, 2 runs (12 atoms): 49 s (48 k-points, spin-polarised, light settings) and 73 s (144 k-points) on 16 vCPUs (Intel Xeon).", "The learned potential PET-OMat, finite-difference Hessian to precondition DFT's relaxation (12 atoms): 12 s on 4 vCPUs (AMD EPYC).", "VASP, vdW-DF-cx relaxation (12 atoms, 48 k-points, 3 steps): 90 s on 16 vCPUs (AMD EPYC).", "VASP, vdW-DF-cx single point with band energies (12 atoms, 72 k-points, bands at 135 k-points): 99 s on 16 vCPUs (AMD EPYC).", "Together these used 84 vCPU-minutes."]}}